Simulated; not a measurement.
{"formula": "NiSn", "space_group": "Pbam", "property": "relaxed structure and formation energy", "method": {"name": "r²SCAN", "program": "dft", "known_error": "On alloys and other crystals with few anions or none in our tests, it missed measured formation enthalpies by 0.05 eV per atom and volumes by 1.5% on average. Its competing phases and elements may have used one too. Put on one zero, their energies agreed within 0.13 meV per atom in nine of ten, but about one magnetic run in fifty ended in another state."}, "notes": ["A learned potential took the relaxation's first steps, and DFT finished it. No distortion of lower symmetry was looked for, except any that an order of spins or orbitals brings, so the crystal may be unstable against one.", "The values with spin–orbit coupling rest on a further run, with no atom moved. All the others leave it out.", "The hull is built from a list of measured and predicted phases of these elements, in the same method. Most of those were relaxed by a learned potential and then loosely by DFT, which in a few left the potential's cell as it was.", "In our tests the cohesive energies of 22 transition metals missed by 0.4 eV per atom on average, and a compound carries its elements' errors in proportion.", "The states at the Fermi level are averaged over about 0.1 eV.", "A label such as Ni1 counts that element's sites, in the structure's order.", "The formation energy is relative to ferromagnetic fcc Ni and grey Sn.", "A real form can lie above another if it is made at high pressure or temperature. DFT can also misrank two forms, as r²SCAN puts rutile above anatase, and hcp Co above bcc.", "r²SCAN puts grey tin, the reference for Sn, about 0.1 eV per atom too far below white tin, the metal (against the real difference in Mehl et al., arXiv:2010.07168). So a metal's formation energy can be about 0.1 eV too high for each Sn atom, as our fit to measured intermetallics also finds, with a wide scatter. That changes its energy above the hull only where elemental Sn is a competing phase."], "structure": {"cell": {"a": 5.18, "b": 24.712, "c": 4.089}, "sites": [["Ni", "2a", 0, 0, 0], ["Ni", "2c", 0, 0.5, 0], ["Ni", "4g", 0.2249, 0.1056, 0], ["Ni", "4h", 0.0059, 0.3569, 0.5], ["Ni", "4h", 0.2262, 0.2547, 0.5], ["Sn", "4g", 0.0405, 0.711, 0], ["Sn", "4g", 0.228, 0.4097, 0], ["Sn", "4h", 0.0086, 0.1604, 0.5], ["Sn", "4h", 0.2423, 0.5387, 0.5]], "relaxed_in": "r²SCAN", "before_relaxation": {"source": "a measured one from the Crystallography Open Database", "space_group": "Pbam", "cell": {"a": 5.2, "b": 24.452, "c": 4.091}, "sites": [["Ni", "2a", 0, 0, 0], ["Ni", "2c", 0, 0.5, 0], ["Ni", "4g", 0.206, 0.107, 0], ["Ni", "4h", 0, 0.361, 0.5], ["Ni", "4h", 0.211, 0.255, 0.5], ["Sn", "4g", 0.051, 0.71, 0], ["Sn", "4g", 0.217, 0.414, 0], ["Sn", "4h", 0, 0.16, 0.5], ["Sn", "4h", 0.235, 0.536, 0.5]]}}, "values": {"formation_energy_eV_per_atom": -0.192, "energy_above_hull_meV_per_atom": 18, "cohesive_energy_eV_per_atom": 4.15, "band_gap_eV": 0.0, "states_at_fermi_level_per_eV_per_atom": 0.33, "unenhanced_sommerfeld_coefficient_mJ_per_K2_per_mol_of_atoms": 0.79, "density_g_per_cm3": 9.01, "volume_Å3_per_atom": 16.35, "magnetic_order": "none", "formation_energy_with_spin_orbit_eV_per_atom": -0.189, "band_gap_with_spin_orbit_eV": 0.0, "states_at_fermi_level_with_spin_orbit_per_eV_per_atom": 0.34, "dimensions_of_bonding": 3, "is_polar": false, "nearest_neighbours_Å": {"Ni–Sn": 2.52, "Ni–Ni": 2.59}, "neighbours": {"Ni1": "4 Ni (2 at 2.59 and 2 at 2.86 Å) and 6 Sn (4 at 2.62 and 2 at 2.64 Å)", "Ni2": "6 Sn (2 at 2.52 and 4 at 2.58 Å) and 4 Ni (2 at 2.59 and 2 at 2.97 Å)", "Ni3": "7 Sn at 2.60 to 2.87 Å and 4 Ni (2 at 2.67, 1 at 2.86 and 1 at 2.97 Å)", "Ni4": "7 Sn at 2.61 to 2.88 Å and 3 Ni (2 at 2.67 and 1 at 2.77 Å)", "Ni5": "6 Sn (1 at 2.56, 1 at 2.59 and 4 at 2.61 Å) and 3 Ni (2 at 2.60 and 1 at 2.77 Å)", "Sn1": "7 Ni (4 at 2.61, 2 at 2.66 and 1 at 2.87 Å) and 5 Sn (2 at 3.23, 1 at 3.29 and 2 at 3.35 Å)", "Sn2": "6 Ni at 2.52 to 2.68 Å and 3 Sn (2 at 3.05 and 1 at 3.29 Å)", "Sn3": "6 Ni at 2.56 to 2.70 Å and 5 Sn (2 at 3.05, 1 at 3.27 and 2 at 3.35 Å)", "Sn4": "7 Ni at 2.58 to 2.88 Å and 3 Sn (1 at 3.15, 1 at 3.27 and 1 at 3.28 Å)"}, "lowest_mixture_of_other_formulas": [{"formula": "Ni6Sn5", "space_group": "C2/c", "share_of_atoms": 0.917, "formation_energy_eV_per_atom": -0.226, "structure_is_from": "our own calculations"}, {"formula": "Sn", "share_of_atoms": 0.083}], "energy_above_that_mixture_meV_per_atom": 15}, "measured": ["Measured at an unlisted temperature: a = 5.200 Å, b = 24.452 Å and c = 4.091 Å (Bhargava and Schubert, Journal of the Less-Common Metals 33, 181, 1973; COD 1523255). The relaxed volume is 0.6% larger. In the measured cell, the relaxed fractional coordinates put every atom within 0.12 Å of its measured place. One Sn atom's nearest Sn in the measured crystal lies at 3.01 Å, and in the relaxed one those two lie 3.16 Å apart. Either the calculation or the measurement may be at fault, since published coordinates are often much less sure than the cell.", "Measured on NiSn (phase not stated): formation enthalpy -62.7 kJ/mol (298 K).", "Measured on NiSn (phase not stated): formation enthalpy -62.7 kJ/mol, or -0.325 eV/atom (298 K).", "Measured: volume 16.26 Å³/atom (diffraction)."], "notes_on_the_results": {"notes": ["The crystal lies 18 meV per atom above another structure of this formula, in space group P6_3/mmc. That structure has a formation energy of −0.210 eV per atom and 17.0 Å³ per atom, and is listed with 4 atoms in its primitive cell. On its own mesh of k-points, that structure's gap is zero in r²SCAN. The Materials Project or the COD lists a sample in that space group.", "The relaxed crystal is itself among the listed phases, one from the Materials Project, and the Materials Project or the COD lists a sample in its space group.", "No lower state came from starting with parallel spins."]}, "run_times": {"relaxation_and_ground_state": ["The learned potential PET-OMat, first guess at the structure, which DFT may not use (32 atoms): 13 s on 4 vCPUs (AMD EPYC).", "r²SCAN single point, 5 runs (32 atoms): from 15 s (60 k-points, light settings) to 37 s (200 k-points) on 16 vCPUs (AMD EPYC), summing to 2.0 min.", "r²SCAN relaxation, 2 runs (32 atoms): 43 s (84 k-points, 5 steps) and 68 s (200 k-points, 4 steps) on 16 vCPUs (AMD EPYC).", "r²SCAN single point with band energies (32 atoms, 80 k-points, bands at 111 k-points): 73 s on 16 vCPUs (AMD EPYC).", "r²SCAN single point with density of states (32 atoms, 42 k-points, 336-point k-mesh for the density of states): 37 s on 16 vCPUs (AMD EPYC).", "r²SCAN+SOC single point with density of states (32 atoms, 42 k-points, 336-point k-mesh for the density of states): 2.8 min on 16 vCPUs (AMD EPYC).", "Together these used 2.3 vCPU-hours."]}}